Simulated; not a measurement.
{"formula": "SrGa4O7", "space_group": "C2/c", "property": "thermal expansion", "method": {"name": "the quasi-harmonic approximation to first order (Grüneisen's relation), by finite displacements in r²SCAN", "program": "The DFT code for the forces and stresses, with our own scripts for the phonons and their sums", "known_error": "In our test of r²SCAN on 31 insulators without moments, mostly simple and all bonded in three dimensions, which left out unsettled results, the mean coefficient near 300 K was typically 9% from the measured one, and nine in ten were within 20%."}, "notes": ["Wavevectors q are in the reciprocal axes of the conventional cell.", "The remaining notes are on the crystal's structure and ground state.", "The gap in r²SCAN is typically 20 to 30% too narrow, by our tests."], "structure": {"cell": {"a": 13.488, "b": 9.215, "c": 5.713, "beta": 105.82}, "sites": [["Sr", "4e", 0, 0.1867, 0.25], ["Ga", "8f", 0.1195, 0.4396, 0.7596], ["Ga", "8f", 0.1684, 0.0881, 0.797], ["O", "4e", 0, 0.4651, 0.25], ["O", "8f", 0.1162, 0.0455, 0.0528], ["O", "8f", 0.1205, 0.2576, 0.6466], ["O", "8f", 0.1887, 0.4375, 0.0947]], "relaxed_in": "r²SCAN", "starting_structure": "a measured one from the Crystallography Open Database"}, "values": {"mean_linear_expansion_at_300_K_1e-6_per_K": null}, "ground_state": {"method": "r²SCAN", "program": "dft", "energy_above_hull_meV_per_atom": 4, "magnetic_order": "none"}, "notes_on_the_results": {"notes": ["The expansion isn't settled, since its modes vary so much over the zone that these wavevectors don't stand for them, to judge by the learned potentials PET-OMAD and PET-MAD, on structures that the potentials relaxed and DFT didn't. The numbers that follow may be far off, and aren't counted as results. The phonons are frozen waves at 2 special wavevectors, in supercells of up to 48 atoms, with the crystal pulled and pushed by up to 0.8%. As a check, a set that samples the zone more coarsely (one special wavevector, in a supercell of 48 atoms) gives a mean coefficient of 2.4 × 10⁻⁶/K and a mean Grüneisen parameter of 0.33, both at 300 K. In one direction the two sets' coefficients differ by up to 1.0 × 10⁻⁶/K. Both sets were chosen from the lattice alone, since none of the learned potentials could guide the choice.", "At 300 K the mean linear coefficient is 2.7 × 10⁻⁶/K: 0.7 along a, 5.1 along b and 1.1 along c. The mean coefficient is 1.5 at 200 K, 3.4 at 400 K, 3.8 at 500 K, 4.2 at 700 K, 4.5 at 1000 K and 4.6 at 1300 K, and averages 4.0 from 300 to 1000 K. The modes and the stiffness are kept as at 0 K, so above 300 K a real crystal's coefficient usually rises further than these do. At 100 K these wavevectors give 0.0, which may be far off, since they stand poorly for the lowest modes.", "At 300 K the coefficient is the mean Grüneisen parameter, 0.37, times the heat capacity, 2.19 J/(K cm³), over three times the bulk modulus, 100.2 GPa by Reuss's bound, all at the volume that zero-point motion gives at 0 K. The first two multiply to the thermal pressure coefficient, by which the pressure rises at fixed volume: 0.81 MPa/K. The full quasi-harmonic approximation, which lets the crystal soften as it swells and here, as a simplification, takes each frequency as a straight line in the strain, gives 2.7 × 10⁻⁶/K, and in insulators tends to overshoot.", "The lowest third of the modes, at 127 cm⁻¹ on average and with 46% of their kinetic energy on Ga, have a Grüneisen parameter of −0.17, and add −0.5 × 10⁻⁶/K to the mean coefficient. For the middle third (304 cm⁻¹, 56% on O) those are 0.62 and 1.7, and for the highest (658 cm⁻¹, 88% on O) 1.02 and 1.5. In the coarser set of wavevectors the parameters differ from these by up to 0.07, and the frequencies by up to 4%.", "Modes with a negative Grüneisen parameter, which stiffen as the crystal swells, take 1.3 × 10⁻⁶/K from the mean coefficient, which is 32% of what the rest adds. In the coarser set that share is 39%. They lie at 111 cm⁻¹ on average, with 44% of their kinetic energy on Ga.", "In so low a symmetry the expansion's principal directions needn't be the cell's axes. The three principal coefficients are −0.7, 3.7 and 5.1 × 10⁻⁶/K at 300 K. The lowest lies at 35° to a, 90° to b and 40° to c, and the highest at 90° to a, 0° to b and 90° to c. At that rate β changes by −0.24° for each 1000 K.", "Zero-point motion changes the static crystal's volume by +0.59%, and warming to 300 K by a further +0.08%, which makes 14.33 Å³ per atom. That takes the bulk modulus from the static crystal's 101.8 GPa to 100.0. The heat capacity at 300 K is 18.9 J/(K·mol of atoms) at constant volume, and 18.9 at constant pressure.", "The calculated modes' frequencies follow, in cm⁻¹ at the volume of 0 K, with each one's Grüneisen parameter under an even pressure in brackets. At q = (1/2, 1/2, 0), which stands for 50.0% of the zone: 54 (−1.12), 54 (−0.68), 61 (−0.07), 67 (−0.97), 83 (−1.33), 91 (−1.52), 99 (−0.02), 102 (0.07), 108 (−1.42), 112 (−1.02), 114 (−0.33), 119 (−1.89), 126 (1.04), 128 (0.50), 130 (1.16), 139 (0.69), 139 (−0.41), 157 (0.30), 158 (0.70), 165 (0.58), 171 (0.50), 172 (0.00), 177 (0.11), 194 (−0.26), 204 (−0.38), 215 (−0.29), 218 (0.02), 224 (0.21), 236 (0.41), 237 (0.11), 246 (0.22), 248 (0.27), 261 (0.23), 265 (0.49), 269 (0.77), 283 (0.93), 286 (0.80), 296 (0.37), 304 (1.15), 310 (1.19), 316 (0.65), 337 (0.41), 362 (1.14), 379 (0.81), 457 (1.15), 459 (1.56), 471 (1.37), 484 (1.51), 488 (1.45), 491 (1.15), 497 (1.44), 500 (1.05), 514 (1.17), 558 (1.23), 2 × 572 (0.97), 622 (0.66), 630 (0.77), 647 (1.16), 648 (1.18), 671 (0.85), 677 (0.83), 681 (0.87), 688 (1.00), 734 (1.03), 735 (0.97), 771 (0.73), 781 (0.87), 804 (0.82), 810 (0.78), 833 (0.80), 836 (0.77). At q = (1/2, 1/2, 1/2), which stands for 50.0% of the zone: 69 (−1.53), 76 (−0.77), 82 (−0.23), 84 (0.41), 91 (−0.10), 98 (−0.70), 100 (−0.39), 102 (0.04), 110 (0.57), 120 (0.93), 124 (1.28), 127 (0.09), 141 (0.27), 142 (0.46), 145 (−0.40), 152 (0.54), 162 (−0.61), 168 (−1.15), 168 (−0.40), 172 (0.24), 172 (−0.29), 186 (−0.94), 195 (0.35), 199 (−0.05), 206 (0.01), 208 (−0.02), 211 (0.53), 224 (0.52), 225 (0.76), 230 (0.43), 240 (0.94), 245 (−0.03), 252 (0.60), 257 (0.93), 277 (0.49), 282 (0.18), 286 (0.52), 292 (0.25), 301 (0.63), 308 (0.49), 330 (1.10), 338 (0.89), 342 (0.99), 346 (1.06), 448 (1.39), 455 (1.45), 458 (1.28), 474 (1.18), 480 (1.36), 485 (1.19), 507 (1.32), 509 (1.30), 540 (1.31), 542 (1.29), 600 (0.82), 601 (0.85), 619 (0.77), 623 (0.72), 642 (1.11), 646 (1.06), 659 (1.08), 661 (1.08), 717 (0.92), 725 (0.91), 739 (0.80), 744 (0.79), 2 × 761 (0.95), 807 (0.79), 812 (0.78), 815 (0.77), 824 (0.75).", "In DFT the crystal has no imaginary mode at the wavevectors that were calculated for these numbers, at the volume that it has at rest. It is stable throughout the zone in the learned potentials PET-OMAD, PET-MAD and PET-OMat, on structures that the potentials relaxed and DFT didn't. Left out are defects, melting and other changes of phase, and any anharmonicity beyond the modes' shift with strain.", "A separate calculation of its harmonic spectrum, by frozen waves, found no imaginary mode at its own wavevectors."]}, "run_times": {"this_property": ["The learned potential PET-OMAD, relaxation, and quasi-harmonic phonons in supercells (24-atom unit cell): 4.1 min on 16 vCPUs (AMD EPYC).", "The learned potential PET-MAD, relaxation, and quasi-harmonic phonons in supercells (24-atom unit cell): 5.8 min on 16 vCPUs (AMD EPYC).", "The learned potential PET-OMat, relaxation, and quasi-harmonic phonons in supercells (24-atom unit cell): 3.5 min on 16 vCPUs (AMD EPYC).", "r²SCAN single point, 658 runs: from 7 s (24 atoms, 75 k-points) to 39 s (48 atoms, 36 k-points) on 16 vCPUs (AMD EPYC), summing to 4.2 h.", "Together these used 71 vCPU-hours."]}}